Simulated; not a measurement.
{"formula": "IrAu5Zn6", "space_group": "C2/m", "property": "orbital make-up of the electronic states", "method": {"name": "r²SCAN, with Löwdin's projections of the states", "program": "our DFT code", "known_error": "In our tests on 61 crystals, our DFT code and VASP agreed within 0.05 eV on a centre and 1 point on a share nine times in ten, but another choice of orbitals often changes a share by 10 to 60% of itself, and typically moves a centre by 0.1 eV, or by 0.3 for an early metal's d and 0.7 for a metal's p."}, "notes": ["Our DFT code projects the states on free atoms' orbitals, made orthogonal by Löwdin's method, and our own script averages over energy, so counts and shares are approximate.", "A shell's centre is the mean energy of the middle 80% of its filled states, over all its element's atoms, and its marks are the means around their 10% and 90% points. Its count includes its share of the bonds, so a formally empty shell has one too.", "In our tests against measurement (in arXiv:1505.05245 and arXiv:2007.11150), r²SCAN put the d states of Zn and Cd 1.6 to 3.2 eV too high.", "Energies are from the Fermi level, and states are counted down to −12 eV, or −17 for Zn 3d. A shell may have gaps between its marks, so its centre is a mean and needn't be a level. Weight in a distant band can pull a mark far out, and the centre too.", "Densities of states are of both spins, and are converged to about 5%, except beside narrow peaks and in dips. Those at the Fermi level are averaged over about 0.1 eV, so beside a steep edge they take in its tail.", "These states are calculated without spin–orbit coupling, which would split Au 5d and Ir 5d."], "caution": "Some of these results are doubtful; see the notes after them.", "structure": {"cell": {"a": 14.219, "b": 5.749, "c": 4.642, "beta": 104.79}, "sites": [["Ir", "2a", 0, 0, 0], ["Au", "2b", 0, 0.5, 0], ["Au", "4i", 0.1732, 0, 0.7294], ["Au", "4i", 0.3334, 0, 0.2979], ["Zn", "4h", 0, 0.2338, 0.5], ["Zn", "8j", 0.1603, 0.2425, 0.2128]], "relaxed_in": "r²SCAN", "starting_structure": "a calculated one from the Alexandria database"}, "values": {"filled_shells": {"Ir 5d": {"electrons_per_atom": 8.6, "centre_eV": -2.55, "lower_mark_eV": -5.8, "upper_mark_eV": -1.2}, "Au 5d": {"electrons_per_atom": 9.8, "centre_eV": -5.22, "lower_mark_eV": -7.3, "upper_mark_eV": -3.6}, "Zn 3d": {"electrons_per_atom": 10.0, "centre_eV": -7.83, "lower_mark_eV": -8.3, "upper_mark_eV": -6.8}}, "states_at_the_fermi_level_per_eV_per_atom": 0.27, "mean_states_per_eV_per_atom_in_ranges_from_the_fermi_level": {"−1.5 to 0 eV": 0.29, "−0.3 to 0 eV": 0.25, "0 to 0.3 eV": 0.28, "0 to 1.5 eV": 0.27}, "shares_at_the_fermi_level_percent": {"Ir 5d": 17, "Au 5d": 10, "Zn 3d": 1, "the rest": 72}, "states_at_the_fermi_level_per_eV_per_atom_of_its_element": {"Ir 5d": 0.54, "Au 5d": 0.065, "Zn 3d": 0.007}}, "ground_state": {"method": "r²SCAN", "program": "our DFT code", "energy_above_hull_meV_per_atom": 23, "magnetic_order": "none"}, "notes_on_the_results": {"notes": ["Within 1.5 eV of the Fermi level the density of states, per eV and atom and averaged over about 0.1 eV, is highest (0.37) at the lower end of that range. Within 1.5 eV of the Fermi level it is lowest (0.23) at the upper end of that range.", "The rest of the states lies in shells that aren't named, such as most elements' outer s, or in no orbital, as between the atoms. At the Fermi level it is so large that the named shells are a poor description. Most metals' empty p shells aren't projected on, so their neighbours' counts and shares take in part of that weight."]}, "run_times": {"this_property": ["Our DFT code, r²SCAN single point with density of states (12 atoms, 392 k-points, 2,535-point k-mesh for the density of states): 49 s on 16 vCPUs (AMD EPYC)."]}}